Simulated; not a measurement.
{"formula": "Mn2VBr6", "space_group": "C2/m", "property": "orbital make-up of the electronic states", "method": {"name": "r²SCAN+U+rVV10 (U = 1.7 eV on Mn and 1 eV on V), with Löwdin's projections of the states", "program": "our DFT code", "known_error": "In our tests on eleven compounds of Cr to Ni, VASP's U, which acts on other orbitals than our DFT code's, gave the d states 1 to 9 points more of the valence edge, in one made the lowest empty state another band's, and moved the d states' centre up by up to 0.4 eV and the anion's p down by up to 0.6 in the five where those were compared, while another choice of orbitals often changes a share by 10 to 60% of itself."}, "notes": ["Our DFT code projects the states on free atoms' orbitals, made orthogonal by Löwdin's method, and our own script averages over energy, so counts and shares are approximate.", "A shell's centre is the mean energy of the middle 80% of its filled states, over all its element's atoms, and its marks are the means around their 10% and 90% points. Its count includes its share of the bonds, so a formally empty shell has one too.", "Energies are from the valence-band top, and states are counted down to −12 eV, or −17 for V 3d and Br 4p. A shell may have gaps between its marks, so its centre is a mean and needn't be a level. Weight in a distant band can pull a mark far out, and the centre too.", "The U lowers the filled states of the shell that it acts on and raises the empty ones, so these figures depend on its size.", "The shares of the highest filled and the lowest empty state are means over any states that are degenerate with them. Those within 0.3 eV can differ, since a flatter band nearby can outweigh that state.", "The rest of the states lies in shells that aren't named, such as most elements' outer s, or in no orbital, as between the atoms. Most metals' empty p shells aren't projected on, so their neighbours' counts and shares take in part of that weight.", "These states are calculated without spin–orbit coupling, which would split Br 4p.", "The remaining notes are on the crystal's structure and ground state.", "In our tests on five chlorides and bromides, the gap in r²SCAN with a U was up to 1.5 eV too narrow.", "r²SCAN+U+rVV10 can choose the wrong magnetic order, or give one to a crystal that really has none."], "values": {"filled_shells": {"Mn 3d": {"electrons_per_atom": 5.2, "centre_eV": -4.04, "lower_mark_eV": -5.0, "upper_mark_eV": -1.9}, "V 3d": {"electrons_per_atom": 3.7, "centre_eV": -0.83, "lower_mark_eV": -3.6, "upper_mark_eV": -0.1}, "Br 4p": {"electrons_per_atom": 5.5, "centre_eV": -3.12, "lower_mark_eV": -4.8, "upper_mark_eV": -1.6}}, "shares_within_0.3_eV_of_the_valence_band_top_percent": {"V 3d": 87, "Br 4p": 11, "Mn 3d": 1, "the rest": 1}, "shares_within_0.3_eV_of_the_conduction_band_bottom_percent": {"Mn 3d": 71, "V 3d": 17, "Br 4p": 3, "the rest": 8}, "shares_of_the_highest_filled_state_percent": {"V 3d": 83, "Br 4p": 16, "the rest": 1}, "shares_of_the_lowest_empty_state_percent": {"Mn 3d": 87, "Br 4p": 1, "the rest": 12}}, "structure": {"cell": {"a": 16.67, "b": 3.842, "c": 7.657, "beta": 103.36}, "sites": [["Mn", "4i", 0.3343, 0, 0.6692], ["V", "2a", 0, 0, 0], ["Br", "4i", 0.1635, 0, 0.0841], ["Br", "4i", 0.1677, 0, 0.5782], ["Br", "4i", 0.4998, 0, 0.7603]], "relaxed_in": "r²SCAN+U+rVV10 (U = 1.7 eV on Mn and 1 eV on V)", "starting_structure": "a calculated one from the Alexandria database"}, "ground_state": {"method": "r²SCAN+U+rVV10", "program": "our DFT code", "energy_above_hull_meV_per_atom": 0, "magnetic_order": "antiferromagnetic"}, "notes_on_the_results": {"notes": ["The remaining notes are on the crystal's structure and ground state.", "In rougher runs, whose k-points may differ, another magnetic order lies only 1.9 meV per Mn or V atom above the one that is given, and has a gap in r²SCAN+U+rVV10 that is about 0.4 eV wider."]}, "run_times": {"this_property": ["Our DFT code, r²SCAN+U+rVV10 single point with density of states (18 atoms, 7×7×7 k-mesh, 15×15×15 k-mesh for the density of states, spin-polarised): 12 min on 16 vCPUs (Intel Xeon)."]}}